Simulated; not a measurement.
{"formula": "Rb2CdSnO4", "space_group": "I-4", "property": "refractive index and optical absorption", "method": {"name": "r²SCAN by independent particles, moved to HSE06's gap, without excitons, local fields, phonons or spin–orbit coupling", "program": "dft", "known_error": "In our tests on 54 crystals with direct gaps over 1.2 eV, it missed the refractive index measured below the gap by 3% on average, while Abbe numbers were about a quarter too high, and absorption near the edge was often only half the measured."}, "notes": ["The onsets share the error of HSE06's gap. In our tests on 31 oxides and halides of Zn, Cd, Ga, In, Ge, Sn or Sb, HSE06's gap was nearly always narrower than the measured one, by 0.55 eV on average.", "The remaining notes are on the crystal's structure and ground state.", "The gap of an oxide of Zn, Cd, In or tetravalent Sn in r²SCAN is often half the real one."], "values": {"refractive_index_at_long_wavelengths": 1.79, "electronic_permittivity": 3.19, "refractive_index_at_589_nm": 1.84, "refractive_index_at_589_nm_by_polarisation": {"across c": 1.85, "along c": 1.81}, "birefringence_at_long_wavelengths": 0.044, "birefringence_at_589_nm": 0.039, "abbe_number": 18, "onset_of_direct_absorption_at_1_per_μm_eV": 3.22, "onset_above_band_gap_eV": 0.04, "onset_of_direct_absorption_at_10_per_μm_eV": 3.97, "direct_absorption_at_589_nm_per_μm": 0, "efficiency_of_an_ideal_solar_cell_0.5_μm_thick_by_direct_absorption_percent": 2.6}, "structure": {"cell": {"a": 6.238, "c": 7.967}, "sites": [["Rb", "2a", 0, 0, 0], ["Rb", "2c", 0, 0.5, 0.25], ["Cd", "2b", 0, 0, 0.5], ["Sn", "2d", 0, 0.5, 0.75], ["O", "8g", 0.1486, 0.2749, 0.6227]], "relaxed_in": "r²SCAN", "starting_structure": "a calculated one, made by putting other elements into a structure from the Materials Project or the Crystallography Open Database and relaxing it with the learned potential PET-OMat"}, "ground_state": {"method": "r²SCAN", "program": "dft", "energy_above_hull_meV_per_atom": 47, "magnetic_order": "none"}, "notes_on_the_results": {"notes": ["Every transition is moved up by 0.95 eV, which makes the least direct gap 3.17 eV, as in HSE06. That is also its band gap.", "The transition across r²SCAN's least direct gap, at Γ, is allowed: its Kane energy 2|p|²/m is 1.28 eV, as a mean over polarisations (0.00 across c and 3.8 along c).", "Some polarisation reaches 1 per μm at 3.17 eV, and at 3.53 eV all of them do, a spread of 0.36 eV. By axis, it is first reached at 3.53 eV across c and 3.17 eV along c.", "Up to 10 eV, the mean ε₂, smoothed by 0.1 eV, has peaks of 2.0 at 5.6 eV and 2.6 at 8.2 eV.", "Sunlight (AM1.5G) offers 1.1 mA/cm² above the band gap of 3.17 eV, of which a film 500 nm thick on a mirror, with no reflection at its front, absorbs 1.0. With only the radiative loss of a perfect absorber with that gap, a film's efficiency would be 2.6%.", "The remaining notes are on the crystal's structure and ground state.", "The crystal's relaxation began in space group C2 with 8 atoms in the primitive cell, and ended within 0.03 Å of the higher symmetry of space group I-4."]}, "run_times": {"this_property": ["HSE06 single point (8 atoms, 4×4×4 k-mesh): 16 s on 16 vCPUs (Intel Xeon Platinum 8175M).", "r²SCAN single point with independent-particle optics (8 atoms, 5×5×5 k-mesh, 69 bands, k·p interpolation between the k-points): 45 s on 4 vCPUs (Intel Xeon).", "r²SCAN single point with independent-particle optics (8 atoms, 5×5×5 k-mesh, 1 k-point for the optics, 14 empty bands): 21 s on 4 vCPUs (Intel Xeon).", "Together these used 8.7 vCPU-minutes."]}}